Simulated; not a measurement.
{"formula": "C15H12N4OS", "space_group": "P-1", "property": "electric field gradients and quadrupole couplings", "method": {"name": "r²SCAN+rVV10", "program": "dft", "known_error": "In our tests on 74 crystals, 83 quadrupole couplings of various elements lay typically 10% from the measured ones, and within 25% four times in five, though small ones can be far off."}, "notes": ["The gradients are for atoms at rest. Vzz is the tensor's principal value of largest size. A coupling is the size of eQVzz/h, for the isotope's tabulated quadrupole moment Q (Stone, IAEA, INDC(NDS)-0833, 2021). A site's number counts its element's sites in the structure's order.", "Our tests had no ²H, and no ¹⁴N in a molecule. Where water or a CH₃, NH₃ or NH₄ group turns, a measured coupling is an average, and can be far smaller.", "The remaining notes are on the crystal's structure and ground state.", "In a crystal of molecules, the gap in r²SCAN+rVV10 was typically 35 to 45% narrower than by G₀W₀ in our tests."], "caution": "Some of these results are doubtful; see the notes after them.", "values": {"sites": {"C1": {"Vzz_1e21_V_per_m2": -2.2, "asymmetry": 0.13}, "C2": {"Vzz_1e21_V_per_m2": -2.28, "asymmetry": 0.3}, "C3": {"Vzz_1e21_V_per_m2": 2.48, "asymmetry": 0.34}, "C4": {"Vzz_1e21_V_per_m2": 1.36, "asymmetry": 0.75}, "C5": {"Vzz_1e21_V_per_m2": -2.73, "asymmetry": 0.37}, "C6": {"Vzz_1e21_V_per_m2": 4.28, "asymmetry": 0.04}, "C7": {"Vzz_1e21_V_per_m2": 0.8, "asymmetry": 0.25}, "C8": {"Vzz_1e21_V_per_m2": -2.64, "asymmetry": 0.09}, "C9": {"Vzz_1e21_V_per_m2": 2.56, "asymmetry": 0.12}, "C10": {"Vzz_1e21_V_per_m2": -3.29, "asymmetry": 0.36}, "C11": {"Vzz_1e21_V_per_m2": -1.89, "asymmetry": 0.11}, "C12": {"Vzz_1e21_V_per_m2": 2.58, "asymmetry": 0.59}, "C13": {"Vzz_1e21_V_per_m2": 1.59, "asymmetry": 0.51}, "C14": {"Vzz_1e21_V_per_m2": 2.76, "asymmetry": 0.12}, "C15": {"Vzz_1e21_V_per_m2": 2.77, "asymmetry": 0.1}, "H1": {"Vzz_1e21_V_per_m2": 2.68, "asymmetry": 0.08, "isotope": "2H", "quadrupole_coupling_size_MHz": 0.185, "highest_NQR_line_MHz": 0.143}, "H2": {"Vzz_1e21_V_per_m2": 3.54, "asymmetry": 0.05, "isotope": "2H", "quadrupole_coupling_size_MHz": 0.244, "highest_NQR_line_MHz": 0.186}, "H3": {"Vzz_1e21_V_per_m2": 2.86, "asymmetry": 0.07, "isotope": "2H", "quadrupole_coupling_size_MHz": 0.198, "highest_NQR_line_MHz": 0.152}, "H4": {"Vzz_1e21_V_per_m2": 3.08, "asymmetry": 0.14, "isotope": "2H", "quadrupole_coupling_size_MHz": 0.213, "highest_NQR_line_MHz": 0.167}, "H5": {"Vzz_1e21_V_per_m2": 2.94, "asymmetry": 0.1, "isotope": "2H", "quadrupole_coupling_size_MHz": 0.203, "highest_NQR_line_MHz": 0.158}, "H6": {"Vzz_1e21_V_per_m2": 2.79, "asymmetry": 0.1, "isotope": "2H", "quadrupole_coupling_size_MHz": 0.193, "highest_NQR_line_MHz": 0.149}, "H7": {"Vzz_1e21_V_per_m2": 2.92, "asymmetry": 0.07, "isotope": "2H", "quadrupole_coupling_size_MHz": 0.201, "highest_NQR_line_MHz": 0.154}, "H8": {"Vzz_1e21_V_per_m2": 2.92, "asymmetry": 0.08, "isotope": "2H", "quadrupole_coupling_size_MHz": 0.202, "highest_NQR_line_MHz": 0.155}, "H9": {"Vzz_1e21_V_per_m2": 2.82, "asymmetry": 0.04, "isotope": "2H", "quadrupole_coupling_size_MHz": 0.195, "highest_NQR_line_MHz": 0.148}, "H10": {"Vzz_1e21_V_per_m2": 2.88, "asymmetry": 0.06, "isotope": "2H", "quadrupole_coupling_size_MHz": 0.199, "highest_NQR_line_MHz": 0.152}, "H11": {"Vzz_1e21_V_per_m2": 2.68, "asymmetry": 0.09, "isotope": "2H", "quadrupole_coupling_size_MHz": 0.185, "highest_NQR_line_MHz": 0.143}, "H12": {"Vzz_1e21_V_per_m2": 2.87, "asymmetry": 0.06, "isotope": "2H", "quadrupole_coupling_size_MHz": 0.198, "highest_NQR_line_MHz": 0.152}, "O": {"Vzz_1e21_V_per_m2": 17.4, "asymmetry": 0.78, "isotope": "17O", "quadrupole_coupling_size_MHz": 10.8, "highest_NQR_line_MHz": 2.95}, "N1": {"Vzz_1e21_V_per_m2": -5.28, "asymmetry": 0.67, "Vzz_axis": "at 55° to the line to its nearest atom, an H", "isotope": "14N", "quadrupole_coupling_size_MHz": 2.61, "highest_NQR_line_MHz": 2.4}, "N2": {"Vzz_1e21_V_per_m2": -8.58, "asymmetry": 0.09, "Vzz_axis": "at 90° to its shortest bond (to C)", "isotope": "14N", "quadrupole_coupling_size_MHz": 4.24, "highest_NQR_line_MHz": 3.27}, "N3": {"Vzz_1e21_V_per_m2": -6.15, "asymmetry": 0.51, "Vzz_axis": "at 89° to the line to its nearest atom, an H", "isotope": "14N", "quadrupole_coupling_size_MHz": 3.04, "highest_NQR_line_MHz": 2.67}, "N4": {"Vzz_1e21_V_per_m2": -6.93, "asymmetry": 0.54, "Vzz_axis": "at 52° to its shortest bond (to C)", "isotope": "14N", "quadrupole_coupling_size_MHz": 3.43, "highest_NQR_line_MHz": 3.03}, "S": {"Vzz_1e21_V_per_m2": -19.7, "asymmetry": 0.91, "isotope": "33S", "quadrupole_coupling_size_MHz": 33.0, "highest_NQR_line_MHz": 18.6}}}, "structure": {"cell": {"a": 7.039, "b": 7.278, "c": 13.865, "alpha": 75.19, "beta": 78.63, "gamma": 64.75}, "sites": [["C", "2i", 0.1666, 0.2651, 0.177], ["C", "2i", 0.2016, 0.0125, 0.342], ["C", "2i", 0.2203, 0.8991, 0.439], ["C", "2i", 0.2407, 0.0077, 0.0754], ["C", "2i", 0.2431, 0.9184, 0.2593], ["C", "2i", 0.2473, 0.2224, 0.6021], ["C", "2i", 0.2476, 0.1215, 0.809], ["C", "2i", 0.2507, 0.0512, 0.9123], ["C", "2i", 0.2816, 0.6863, 0.454], ["C", "2i", 0.2815, 0.9741, 0.7531], ["C", "2i", 0.2855, 0.8453, 0.9596], ["C", "2i", 0.3094, 0.7043, 0.2747], ["C", "2i", 0.3157, 0.7677, 0.7991], ["C", "2i", 0.3197, 0.7008, 0.9017], ["C", "2i", 0.3291, 0.5908, 0.3723], ["H", "2i", 0.085, 0.325, 0.6222], ["H", "2i", 0.126, 0.5491, 0.1223], ["H", "2i", 0.1898, 0.9731, 0.5021], ["H", "2i", 0.1855, 0.3032, 0.9894], ["H", "2i", 0.2233, 0.2803, 0.775], ["H", "2i", 0.2717, 0.2231, 0.5219], ["H", "2i", 0.2977, 0.596, 0.5295], ["H", "2i", 0.3387, 0.6624, 0.7509], ["H", "2i", 0.3454, 0.6302, 0.2113], ["H", "2i", 0.3501, 0.5409, 0.9364], ["H", "2i", 0.3578, 0.2748, 0.6202], ["H", "2i", 0.3838, 0.4239, 0.3837], ["O", "2i", 0.2874, 0.0146, 0.6511], ["N", "2i", 0.1476, 0.4152, 0.1029], ["N", "2i", 0.2169, 0.0613, 0.168], ["N", "2i", 0.2242, 0.1513, 0.9886], ["N", "2i", 0.2779, 0.8223, 0.0623], ["S", "2i", 0.1323, 0.2776, 0.3052]], "relaxed_in": "r²SCAN+rVV10", "starting_structure": "a measured one from the Crystallography Open Database"}, "ground_state": {"method": "r²SCAN+rVV10", "program": "dft", "energy_above_hull_meV_per_atom": 222, "magnetic_order": "none"}, "notes_on_the_results": {"notes": ["By Löwdin's projections, N2's p orbital along the axis of Vzz holds 1.55 electrons, and the two across it 1.18 each on average; N3's p orbital along the axis of Vzz holds 1.55 electrons, and the two across it 1.24 each on average; N4's p orbital along the axis of Vzz holds 1.56 electrons, and the two across it 1.20 each on average. These counts move charge from anions to cations, so they compare only between sites with like neighbours, and to about 0.03 electron. In our tests such counts followed large changes of a gradient, but not always those of about 10%.", "Where the asymmetry is near 1, Vzz's sign and axis say little.", "The remaining notes are on the crystal's structure and ground state.", "Its volume ends 6% smaller than in the measured structure from which it began. The calculation leaves out thermal and zero-point expansion."]}, "run_times": {"this_property": ["r²SCAN+rVV10 single point with electric field gradients (66 atoms, 80 k-points): 91 s on 16 vCPUs (AMD EPYC).", "r²SCAN+rVV10 single point (66 atoms, 80 k-points): 40 s on 16 vCPUs (AMD EPYC).", "Together these used 35 vCPU-minutes."]}}